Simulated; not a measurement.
{"formula": "FrSnSb", "space_group": "P6_3mc", "property": "relaxed structure and formation energy", "method": {"name": "r²SCAN+rVV10", "program": "dft", "known_error": "On compounds with a large volume per atom in our tests, it missed measured formation enthalpies by 0.06 eV per atom and volumes by 1.7% on average."}, "notes": ["A learned potential took the relaxation's first steps, and DFT finished it. No distortion of lower symmetry was looked for, except any that an order of spins or orbitals brings, so the crystal may be unstable against one.", "The values with spin–orbit coupling rest on a further run, with no atom moved. All the others leave it out.", "The hull is built from a list of measured and predicted phases of these elements, in the same method. Most of those were relaxed by a learned potential and then loosely by DFT, which in a few left the potential's cell as it was.", "Our list of phases has no other structure of this formula, so none was compared.", "Nearly all the compounds of Fr from which the hull is built are copies of like elements' compounds, so a missing competing phase is likelier than usual.", "Francium has no stable isotope, so this crystal is radioactive.", "Its two gaps alone don't show whether spin–orbit coupling has inverted the bands.", "With spin–orbit coupling a gap in r²SCAN+rVV10 is usually too narrow, unless the bands are inverted, so it needn't be nearer the real one than the gap without."], "caution": "Some of these results are doubtful; see the notes after them.", "values": {"formation_energy_eV_per_atom": -0.411, "energy_above_hull_meV_per_atom": 0, "band_gap_eV": 0.34, "gap_is_direct": false, "least_direct_gap_eV": 0.42, "density_g_per_cm3": 6.13, "volume_Å3_per_atom": 41.83, "magnetic_order": "none", "formation_energy_with_spin_orbit_eV_per_atom": -0.416, "band_gap_with_spin_orbit_eV": 0.18, "least_direct_gap_with_spin_orbit_eV": 0.23, "dimensions_of_bonding": 3, "is_polar": true, "nearest_neighbours_Å": {"Sn–Sb": 2.93, "Fr–Sb": 3.84}, "neighbours": {"Fr": "3 Sb at 3.84 Å, 3 Sn at 3.98 Å and 6 Fr at 4.47 Å [1 more Sb at 4.41 Å]", "Sn": "3 Sb at 2.93 Å and 3 Fr at 3.98 Å", "Sb": "3 Sn at 2.93 Å and 3 Fr at 3.84 Å [1 more Fr at 4.41 Å]"}, "lowest_mixture_of_other_formulas": [{"formula": "Fr2SnSb2", "space_group": "Ibam", "share_of_atoms": 0.658, "formation_energy_eV_per_atom": -0.476, "structure_is_by_analogy": true}, {"formula": "Fr4Sn23", "space_group": "Pm-3n", "share_of_atoms": 0.237, "formation_energy_eV_per_atom": -0.196, "structure_is_by_analogy": true}, {"formula": "FrSb2", "space_group": "C2/m", "share_of_atoms": 0.105, "formation_energy_eV_per_atom": -0.41, "structure_is_by_analogy": true}], "energy_above_that_mixture_meV_per_atom": -9}, "structure": {"cell": {"a": 4.473, "c": 14.483}, "sites": [["Fr", "2b", "1/3", "2/3", 0], ["Sn", "2a", 0, 0, 0.2091], ["Sb", "2b", "1/3", "2/3", 0.3042]], "relaxed_in": "r²SCAN+rVV10", "before_relaxation": {"source": "a guess, made by putting other elements into another crystal's structure, with its cell estimated from like compounds, by learned potentials and a fit to DFT's volumes", "space_group": "P6_3mc", "cell": {"a": 4.608, "c": 14.151}, "sites": [["Fr", "2b", "1/3", "2/3", 0], ["Sn", "2a", 0, 0, 0.2113], ["Sb", "2b", "1/3", "2/3", 0.3063]]}}, "notes_on_the_results": {"notes": ["With a gap as narrow as this crystal's, r²SCAN+rVV10 can put the wrong valley lowest, as it does in Ge.", "The formation energy is relative to bcc Fr (a calculated form, as the solid has never been made), grey Sn and rhombohedral Sb.", "The relaxed crystal is itself among the listed phases, one built by analogy with a form of KSnSb.", "No moments survive from a start with parallel spins.", "The band gap is indirect, from a point near k = (0.04, 0.03, 0) to Γ. At their nearest, the two edges' k-points lie 0.09 Å⁻¹ apart. The least direct gap lies at a point near k = (0.02, 0.02, 0). Here k is in the reciprocal axes of the conventional cell.", "In r²SCAN+rVV10, a gap as narrow as this crystal's is often half the real one, or less."]}, "run_times": {"relaxation_and_ground_state": ["The learned potential PET-MAD, first guess at the structure, which DFT may not use (6 atoms): 14 s on 4 vCPUs (AMD EPYC).", "r²SCAN+rVV10 single point, 2 runs (6 atoms): 35 s (72 k-points) and 92 s (50 k-points, spin-polarised) on 4 vCPUs (Intel Xeon).", "r²SCAN+rVV10 relaxation (6 atoms, 98 k-points, 8 steps): 3.9 min on 4 vCPUs (Intel Xeon).", "r²SCAN+rVV10 relaxation (6 atoms, 243 k-points, 6 steps): 75 s on 16 vCPUs (Intel Xeon).", "r²SCAN+rVV10 single point with band energies, 4 runs (6 atoms, 147 k-points): from 42 s (bands at 24 k-points) to 77 s (bands at 58 k-points) on 4 vCPUs (Intel Xeon), summing to 3.6 min.", "r²SCAN+rVV10+SOC single point with band energies, 2 runs (6 atoms, 72 k-points): 42 s (bands at 11 k-points) and 3.0 min (with a search for the band edges over many further k-points) on 16 vCPUs (Intel Xeon).", "Together these used 2.0 vCPU-hours."]}}